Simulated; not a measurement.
{"formula": "Sc2O2(SeO3)", "space_group": "P2_1/c", "property": "relaxed structure and formation energy", "method": {"name": "r²SCAN", "program": "dft", "known_error": "On oxides and halides in our tests, it missed measured formation enthalpies by 0.07 eV per atom and volumes by 1% on average. Its competing phases and elements may have used one too. Put on one zero, their energies agreed within 0.13 meV per atom in nine of ten, but about one magnetic run in fifty ended in another state."}, "notes": ["A learned potential took the relaxation's first steps, and DFT finished it. No distortion of lower symmetry was looked for, except any that an order of spins or orbitals brings, so the crystal may be unstable against one.", "The hull is built from a list of measured and predicted phases of these elements, in the same method. Most of those were relaxed by a learned potential and then loosely by DFT, which in a few left the potential's cell as it was.", "In our tests the cohesive energies of 22 transition metals missed by 0.4 eV per atom on average, and a compound carries its elements' errors in proportion.", "A label such as Sc1 counts that element's sites, in the structure's order.", "The formation energy is relative to hcp Sc (ferromagnetic in r²SCAN, unlike the real metal; the moments lower that metal by about 40 meV per Sc atom), trigonal Se and O₂ molecules.", "Our list of phases has no other structure of this formula, so none was compared.", "The gap in r²SCAN is typically 20 to 30% too narrow, by our tests."], "structure": {"cell": {"a": 7.9, "b": 5.277, "c": 11.22, "beta": 113.14}, "sites": [["Sc", "4e", 0.0191, 0.0453, 0.1503], ["Sc", "4e", 0.1984, 0.0199, 0.4989], ["Se", "4e", 0.4047, 0.109, 0.8346], ["O", "4e", 0.0365, 0.7498, 0.5323], ["O", "4e", 0.1118, 0.6386, 0.8209], ["O", "4e", 0.2584, 0.1394, 0.9145], ["O", "4e", 0.2672, 0.2341, 0.6867], ["O", "4e", 0.4531, 0.6473, 0.1008]], "relaxed_in": "r²SCAN", "before_relaxation": {"source": "a calculated one from the Materials Cloud three-dimensional crystals database, as copied in the data set Massive Atomic Diversity", "space_group": "P2_1/c", "cell": {"a": 7.866, "b": 5.255, "c": 11.175, "beta": 112.87}, "sites": [["Sc", "4e", 0.0186, 0.0454, 0.1501], ["Sc", "4e", 0.198, 0.02, 0.4984], ["Se", "4e", 0.4056, 0.1072, 0.8333], ["O", "4e", 0.0358, 0.7499, 0.5319], ["O", "4e", 0.1127, 0.639, 0.8207], ["O", "4e", 0.259, 0.1378, 0.9155], ["O", "4e", 0.2661, 0.2357, 0.6851], ["O", "4e", 0.4513, 0.6457, 0.1025]]}}, "values": {"formation_energy_eV_per_atom": -2.751, "energy_above_hull_meV_per_atom": 0, "cohesive_energy_eV_per_atom": 5.85, "band_gap_eV": 4.69, "gap_is_direct": false, "least_direct_gap_eV": 4.75, "density_g_per_cm3": 3.84, "volume_Å3_per_atom": 13.44, "magnetic_order": "none", "dimensions_of_bonding": 3, "is_polar": false, "nearest_neighbours_Å": {"Se–O": 1.67, "Sc–O": 2.01}, "neighbours": {"Sc1 and Sc2": "6 O at 2.01 to 2.26 Å [ScO₆ octahedron, uneven bonds, angles 75 to 105°]", "Se": "3 O (1 at 1.67, 1 at 1.72 and 1 at 1.73 Å) [SeO₃ trigonal pyramid]", "O1": "4 Sc at 2.05 to 2.20 Å", "O2": "3 Sc (1 at 2.01, 1 at 2.02 and 1 at 2.05 Å)", "O3 and O4": "1 Se at 1.72 to 1.73 Å and 2 Sc at 2.17 to 2.26 Å", "O5": "1 Se at 1.67 Å and 1 Sc at 2.08 Å (Se–O–Sc 155°)"}, "shortest_distances_of_other_pairs_Å": {"Sc–Sc": 3.12}, "lowest_mixture_of_other_formulas": [{"formula": "Sc2(SeO3)3", "space_group": "P6_3/m", "share_of_atoms": 0.583, "formation_energy_eV_per_atom": -1.937, "structure_is_from": "the Materials Project"}, {"formula": "Sc2O3", "space_group": "Ia-3", "share_of_atoms": 0.417, "formation_energy_eV_per_atom": -3.857, "structure_is_from": "the Materials Project"}], "energy_above_that_mixture_meV_per_atom": -14}, "notes_on_the_results": {"notes": ["Through its 6 O, Sc1 shares edges with 4 Sc, and corners with 4 Sc (Sc–O–Sc 122 to 147°) and 2 Se. Through its 6 O, Sc2 shares edges with 4 Sc, and corners with 2 Sc (Sc–O–Sc 127 to 147°) and 3 Se. Through its 3 O, Se shares corners with 5 Sc.", "The relaxed crystal is itself among the listed phases, one from OQMD.", "No moments survive from a start with parallel spins.", "The band gap is indirect, from the zone-boundary point k = (0.5, 0, 0) to Γ. The least direct gap lies at Γ. Here k is in the reciprocal axes of the conventional cell."]}, "run_times": {"relaxation_and_ground_state": ["The learned potential PET-MAD, first guess at the structure, which DFT may not use (32 atoms): 23 s on 4 vCPUs (Intel Xeon).", "r²SCAN single point, 2 runs (32 atoms): 10 s (24 k-points, spin-polarised) and 12 s (96 k-points) on 16 vCPUs (AMD EPYC).", "r²SCAN relaxation (32 atoms, 24 k-points, 5 steps): 12 s on 16 vCPUs (AMD EPYC).", "r²SCAN single point with band energies, 2 runs (32 atoms, 24 k-points): 6 s (bands at 10 k-points) and 18 s (bands at 76 k-points) on 16 vCPUs (AMD EPYC).", "Together these used 17 vCPU-minutes."]}}